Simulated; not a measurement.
{"formula": "La3VN5", "space_group": "I4/mcm", "property": "Bader charges", "method": {"name": "r²SCAN, with Bader's analysis of the density", "program": "our DFT code", "known_error": "In our tests on over 100 crystals, our DFT code's and VASP's mean charges of an element differed by 0.01 e in the median, and by about 0.3 e at most, in perchlorates, where our DFT code's match a calculation with all the electrons."}, "notes": ["Sites are numbered by element in the order of the structure's list, and are given only where an element's atoms differ by 0.05 e or more.", "A Bader charge is not an oxidation state: in a salt it's usually smaller, and in an alloy it also counts how the atoms share the space.", "Our own script averages the atoms' charges, and gives any maximum of the density on a bond between two like atoms of a non-metal or metalloid to those atoms.", "Electrons between the atoms, as in an electride, count as an atom's unless the density has a maximum there.", "The remaining notes are on the crystal's structure and ground state.", "r²SCAN can give a metal moments that are too large, or that the real one lacks, and can choose the wrong order."], "structure": {"cell": {"a": 6.893, "c": 11.396}, "sites": [["La", "4a", 0, 0, 0.25], ["La", "8h", 0.1745, 0.6745, 0], ["V", "4b", 0, 0.5, 0.25], ["N", "4c", 0, 0, 0], ["N", "16l", 0.1442, 0.6442, 0.3477]], "relaxed_in": "r²SCAN", "starting_structure": "a calculated one from the Alexandria database"}, "values": {"mean_charges_e": {"La": 1.91, "V": 1.87, "N": -1.52}, "charges_of_unlike_sites_e": {"La1": 1.97, "La2": 1.88, "N1": -1.46, "N2": -1.54}, "mean_basin_volumes_Å3": {"La": 18.4, "V": 7.7, "N": 14.5}}, "ground_state": {"method": "r²SCAN", "program": "our DFT code", "energy_above_hull_meV_per_atom": 20, "magnetic_order": "ferromagnetic"}, "run_times": {"this_property": ["Our DFT code, r²SCAN single point with Bader charges (18 atoms, 300 k-points, spin-polarised): 28 s on 16 vCPUs (AMD EPYC)."]}}